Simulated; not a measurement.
{"material": "amorphous SiO₂/largely crystalline HfO₂ with an oxide layer of 50% B and 50% Sc, at 10.9×10¹⁴ cations/cm²", "family": "thinner and thicker dipole layers between amorphous silica and largely crystalline hafnia", "design": {"dopant": "Sc", "codopant": "B", "share": 50, "cations": 12}, "added_cations_1e14_per_cm2": {"B": 5.44, "Sc": 5.44}, "method": "Learned potentials made this structure. NEP89 quenched the two films, and PET-MAD relaxed them, and then, with every mass set to 25 u, melted the middle of the stack at 5000 K, held it at 3200 K for 4.5 ps, cooled it to 1400 K in 9 ps and then to 100 K, and relaxed it. r²SCAN at 500 eV (PAW, Γ point, dipole correction) then relaxed it for up to 12 steps, towards 0.12 eV/Å. Atoms tagged 0 stayed where the potentials put them, and those tagged 2 moved as one body. The undoped stacks' and crystalline oxides' values were calculated beforehand in the DFT code, with the same PAW files. A threshold shift is the vacuum step of a blank, which is the same stack with a layer of HfO₂, less this stack's. The blank's layer has as many cations as this one. What HSE06 adds to the blank is taken from a blank with eight. No cell was tested for whether bonds still join the silica to the hafnia.", "check_against_measurements": "At this dose the method failed its check. With La, Al and Y, mean shifts from the blank were 0.37 V off, where predicting no shift gives 0.29, though the three came out in the measured order. From the stack with no layer, which wasn't the check's zero, they were 0.20 V off. The measured values were interpolated or scaled from other doses, and the other elements and quantities are unchecked at this one. No measured shift was compared for B. Measured with Sc alone, in other stacks: −0.05 V for a whole film of its oxide, with fixed charge taken out (Adachi et al., ECS Transactions 11(4), 157, 2007).", "limits": "There is no silicon channel, gate metal or fixed charge, and the layer was put at the interface by hand. The potentials have no explicit long-range electrostatics. PET-MAD's energies favour large dipoles more than r²SCAN's do, so it probably exaggerates differences between layers. The slab's free faces can set its gap. The melt's height is fixed by an assumed volume for each oxide, which the added thickness mostly repeats.", "note": "This is one small glass. Its step scatters from glass to glass by 0.6 to 1.2 V, depending on the layer, so only the mean of many is a prediction. A state's shares are as the DFT code divides it among the atoms, and another division would give other shares.", "zero_of_the_shifts": "The blank only adds HfO₂ to HfO₂, which should shift nothing, yet its vacuum step lies 0.41 ± 0.05 V from that of the stack with no layer, for an unknown cause. So the zero of these shifts is unsure by about that much, and those from the blank were mostly more negative than the measured ones. This layer's mean shift is negative from the blank and positive from the stack with no layer, so the calculation doesn't show which way it moves a threshold.", "threshold_shift_of_all_cells_V": {"mean": -0.246, "standard_error": 0.081, "cells": 127, "mean_from_the_stack_with_no_layer": 0.161}, "r2SCAN": {"vacuum_step_hafnia_less_silica_eV": -2.268, "slab_gap_eV": 4.023, "highest_filled_state_shares": {"Si": 0.0, "O": 0.95, "Hf": 0.03, "Sc": 0.01, "B": 0.01}, "lowest_empty_state_shares": {"Si": 0.0, "O": 0.4, "Hf": 0.6, "Sc": 0.0, "B": 0.0}, "threshold_shift_V": -0.314, "largest_force_left_eV_per_angstrom": 0.111, "dopants": {"B": {"effective_coordination_number": 3.12, "oxygen_bond_angstrom": 1.385, "share_of_its_oxygens_on_Si": 0.44, "share_of_its_oxygens_on_Hf": 0.33}, "Sc": {"effective_coordination_number": 4.89, "oxygen_bond_angstrom": 2.075, "share_of_its_oxygens_on_Si": 0.35, "share_of_its_oxygens_on_Hf": 0.52}}, "Si_O_Si_bridges": 40, "oxygens_on_one_Si": 16, "O_O_bonds": 0}, "structure_from_the_learned_potentials": {"cell_angstrom": [10.5, 10.5, 30.0], "elements": "Si O O O O O Si O O O O O Si Si O Si O O O Si O O O Si O Si Si Si O O Si Si O Si Si Si O O O Si Si O Si O O Si O O O O O Si O Si O O O O Si O Si O Si O O O O O O O O O O O O O O O Hf Hf O O O O O Hf Hf Hf Hf O O O O O O O Hf O Hf Hf O Hf O Hf Hf O O O O O Hf O O O O O O Hf O O O Hf O O Hf Hf O Hf O O Hf O Hf Hf O Hf O O O O O O Hf Hf Sc O Sc B O B B O Sc O O O B Sc B O O O O O O O O O O O Sc O Sc B", "tags": "110111110011111110000100100001110110001000001000001010101010001011100111111222121221212111212211212222212221112112122112121111122212212211122211111111111111111111111111111111", "positions_angstrom": [[0.507, 0.428, 11.41], [6.84, 5.934, 16.827], [5.498, 1.942, 7.93], [8.667, 6.354, 14.395], [0.726, 9.387, 10.894], [2.28, 6.89, 14.766], [3.139, 6.179, 9.821], [5.434, 5.499, 13.712], [8.62, 5.064, 6.83], [3.021, 6.167, 8.136], [7.356, 3.856, 13.252], [10.134, 0.406, 12.782], [8.087, 6.704, 17.435], [10.293, 9.925, 14.071], [6.128, 8.547, 9.577], [0.703, 7.764, 10.706], [7.31, 5.914, 11.728], [2.45, 4.68, 5.927], [6.457, 4.384, 8.159], [3.416, 8.642, 6.391], [3.221, 0.674, 7.57], [8.366, 5.852, 9.334], [1.993, 8.897, 7.187], [6.089, 3.212, 7.108], [7.211, 1.587, 14.039], [8.752, 9.887, 7.452], [2.376, 6.126, 6.621], [6.188, 8.374, 7.942], [5.011, 3.895, 6.104], [4.001, 2.058, 10.069], [3.958, 3.423, 11.002], [5.437, 8.78, 13.349], [9.232, 0.253, 6.152], [8.766, 5.89, 10.902], [2.468, 8.512, 14.677], [0.744, 7.982, 7.714], [3.233, 3.182, 7.922], [9.786, 8.64, 7.624], [0.719, 7.406, 9.16], [7.53, 5.58, 7.946], [8.826, 3.444, 6.731], [0.48, 1.343, 7.77], [0.002, 1.269, 6.21], [3.533, 9.895, 5.361], [3.158, 4.629, 10.283], [3.462, 3.5, 6.323], [7.404, 2.807, 6.26], [4.726, 8.61, 7.324], [8.807, 0.345, 8.771], [3.287, 2.171, 5.416], [5.417, 3.992, 11.437], [3.953, 1.818, 8.472], [1.962, 1.053, 11.744], [2.821, 0.724, 5.964], [3.191, 2.983, 12.361], [9.991, 2.781, 5.803], [6.012, 10.273, 13.209], [9.069, 2.975, 8.273], [8.094, 7.806, 14.721], [6.768, 6.92, 7.524], [9.789, 1.638, 8.83], [0.836, 6.633, 6.783], [6.281, 4.871, 12.508], [7.237, 9.408, 7.278], [6.524, 8.015, 14.326], [10.366, 1.503, 10.347], [9.584, 4.686, 11.593], [3.229, 7.18, 5.71], [1.272, 0.677, 5.449], [2.143, 6.962, 10.944], [9.763, 7.194, 11.244], [5.398, 8.184, 11.847], [6.635, 3.388, 15.564], [0.539, 5.393, 20.441], [9.425, 5.765, 17.521], [10.08, 5.417, 24.59], [2.022, 5.423, 24.63], [7.59, 3.674, 22.822], [4.057, 1.934, 19.272], [0.874, 0.167, 24.21], [0.551, 4.665, 16.182], [10.117, 3.666, 22.633], [2.024, 8.916, 24.63], [10.187, 3.462, 17.937], [4.824, 5.429, 24.571], [1.436, 0.07, 20.721], [3.455, 8.921, 23.095], [1.53, 3.728, 20.718], [4.109, 5.385, 19.163], [1.713, 1.798, 16.629], [4.826, 1.928, 24.573], [2.722, 3.702, 19.122], [10.116, 7.168, 22.633], [4.865, 7.173, 22.613], [3.517, 4.047, 15.322], [2.994, 8.967, 21.014], [8.708, 5.424, 23.118], [0.471, 8.87, 20.538], [8.707, 1.924, 23.117], [0.875, 7.169, 24.212], [7.593, 7.176, 22.822], [6.115, 0.177, 24.205], [4.824, 8.926, 24.569], [3.873, 8.826, 19.061], [0.876, 3.668, 24.212], [2.336, 0.169, 22.812], [4.864, 3.672, 22.617], [7.885, 7.359, 18.881], [3.98, 5.86, 17.138], [8.128, 5.431, 21.073], [6.117, 3.675, 24.204], [4.975, 10.463, 19.684], [7.311, 8.927, 21.111], [7.264, 5.426, 24.634], [3.057, 5.437, 21.013], [2.339, 3.672, 22.815], [10.08, 8.925, 24.589], [2.4, 5.48, 16.049], [5.732, 5.194, 20.315], [2.026, 1.918, 24.629], [4.706, 9.316, 17.291], [6.117, 7.176, 24.202], [5.057, 3.503, 18.285], [2.447, 0.097, 18.958], [6.887, 7.029, 20.55], [9.242, 1.904, 19.108], [2.506, 7.167, 19.002], [3.456, 1.921, 23.098], [7.267, 1.928, 24.639], [7.589, 0.178, 22.823], [6.999, 3.717, 20.669], [7.264, 8.928, 24.635], [3.455, 5.424, 23.097], [6.672, 0.298, 20.716], [2.336, 7.171, 22.81], [8.707, 8.927, 23.116], [2.287, 9.153, 16.141], [2.932, 1.867, 21.021], [4.461, 1.239, 17.191], [4.863, 0.174, 22.616], [10.084, 1.918, 24.586], [10.115, 0.165, 22.63], [1.473, 7.134, 20.717], [3.328, 2.088, 15.435], [9.196, 4.712, 13.505], [6.504, 0.281, 16.652], [10.236, 2.292, 16.019], [7.488, 2.914, 14.43], [8.324, 8.054, 16.401], [5.221, 0.015, 17.023], [10.168, 4.657, 17.286], [4.591, 6.846, 10.066], [8.409, 10.204, 17.211], [8.988, 8.969, 14.061], [8.252, 1.902, 21.032], [5.112, 7.378, 19.535], [6.024, 0.94, 13.918], [5.527, 5.107, 15.656], [2.351, 1.954, 12.687], [8.972, 3.112, 14.714], [7.718, 3.305, 18.889], [10.246, 0.167, 15.546], [0.449, 1.964, 20.309], [3.933, 8.77, 13.997], [8.59, 1.724, 17.011], [1.188, 9.097, 13.826], [1.956, 1.85, 13.994], [5.645, 2.172, 20.525], [10.161, 0.17, 18.305], [4.845, 1.391, 14.441], [6.611, 2.416, 17.315], [7.702, 0.414, 19.023], [1.327, 10.464, 17.223], [5.373, 7.875, 10.52]]}, "structure_after_r2SCAN": {"cell_angstrom": [10.5, 10.5, 30.0], "elements": "Si O O O O O Si O O O O O Si Si O Si O O O Si O O O Si O Si Si Si O O Si Si O Si Si Si O O O Si Si O Si O O Si O O O O O Si O Si O O O O Si O Si O Si O O O O O O O O O O O O O O O Hf Hf O O O O O Hf Hf Hf Hf O O O O O O O Hf O Hf Hf O Hf O Hf Hf O O O O O Hf O O O O O O Hf O O O Hf O O Hf Hf O Hf O O Hf O Hf Hf O Hf O O O O O O Hf Hf Sc O Sc B O B B O Sc O O O B Sc B O O O O O O O O O O O Sc O Sc B", "tags": "110111110011111110000100100001110110001000001000001010101010001011100111111222121221212111212211212222212221112112122112121111122212212211122211111111111111111111111111111111", "positions_angstrom": [[0.601, 0.363, 11.311], [7.232, 5.602, 16.724], [5.498, 1.942, 7.93], [8.963, 5.99, 14.218], [0.831, 9.348, 10.751], [2.644, 6.48, 14.184], [3.219, 6.136, 9.783], [5.786, 5.181, 13.776], [8.62, 5.064, 6.83], [3.021, 6.167, 8.136], [7.646, 3.533, 13.02], [10.332, 0.2, 12.731], [8.539, 6.358, 17.195], [10.593, 9.563, 13.859], [6.172, 8.539, 9.576], [0.792, 7.714, 10.658], [7.538, 5.708, 11.734], [2.45, 4.68, 5.927], [6.457, 4.384, 8.159], [3.416, 8.642, 6.391], [3.221, 0.674, 7.57], [8.395, 5.893, 9.297], [1.993, 8.897, 7.187], [6.089, 3.212, 7.108], [7.542, 1.263, 13.776], [8.752, 9.887, 7.452], [2.376, 6.126, 6.621], [6.188, 8.374, 7.942], [5.011, 3.895, 6.104], [4.041, 2.027, 10.066], [4.055, 3.391, 10.991], [5.727, 8.497, 13.252], [9.232, 0.253, 6.152], [8.923, 5.818, 10.818], [2.742, 8.096, 14.391], [0.744, 7.982, 7.714], [3.233, 3.182, 7.922], [9.786, 8.64, 7.624], [0.712, 7.326, 9.128], [7.53, 5.58, 7.946], [8.826, 3.444, 6.731], [0.48, 1.343, 7.77], [0.002, 1.269, 6.21], [3.533, 9.895, 5.361], [3.253, 4.601, 10.292], [3.462, 3.5, 6.323], [7.404, 2.807, 6.26], [4.726, 8.61, 7.324], [8.807, 0.345, 8.771], [3.287, 2.171, 5.416], [5.538, 3.888, 11.416], [3.953, 1.818, 8.472], [2.038, 1.038, 11.634], [2.821, 0.724, 5.964], [3.254, 2.958, 12.342], [9.991, 2.781, 5.803], [6.297, 9.97, 13.006], [9.069, 2.975, 8.273], [8.408, 7.452, 14.509], [6.768, 6.92, 7.524], [9.789, 1.638, 8.83], [0.836, 6.633, 6.783], [6.531, 4.631, 12.48], [7.237, 9.408, 7.278], [6.844, 7.737, 14.182], [10.387, 1.466, 10.34], [9.82, 4.57, 11.302], [3.229, 7.18, 5.71], [1.272, 0.677, 5.449], [2.251, 6.962, 10.88], [9.882, 7.124, 11.249], [5.59, 7.821, 11.804], [7.102, 3.022, 15.355], [0.975, 5.059, 20.092], [9.866, 5.411, 17.225], [10.495, 5.1, 24.232], [2.438, 5.106, 24.272], [8.006, 3.358, 22.464], [4.469, 1.644, 18.894], [1.29, -0.149, 23.852], [0.997, 4.373, 15.856], [10.532, 3.35, 22.275], [2.439, 8.6, 24.272], [10.656, 3.107, 17.581], [5.239, 5.112, 24.213], [1.852, -0.26, 20.367], [3.87, 8.605, 22.737], [1.969, 3.404, 20.372], [4.536, 5.099, 18.818], [2.132, 1.281, 16.398], [5.241, 1.612, 24.215], [3.176, 3.383, 18.783], [10.532, 6.852, 22.276], [5.28, 6.857, 22.255], [3.839, 3.736, 15.199], [3.422, 8.643, 20.673], [9.123, 5.108, 22.76], [0.896, 8.536, 20.229], [9.122, 1.608, 22.759], [1.29, 6.853, 23.854], [8.008, 6.86, 22.464], [6.53, -0.14, 23.847], [5.239, 8.61, 24.211], [4.282, 8.497, 18.706], [1.291, 3.352, 23.854], [2.752, -0.148, 22.454], [5.279, 3.355, 22.259], [8.414, 7.056, 18.635], [4.333, 5.654, 16.834], [8.559, 5.115, 20.728], [6.532, 3.359, 23.846], [5.394, 10.132, 19.324], [7.731, 8.631, 20.762], [7.679, 5.11, 24.276], [3.488, 5.122, 20.671], [2.754, 3.355, 22.457], [10.495, 8.608, 24.231], [2.773, 5.295, 15.695], [6.168, 4.876, 19.952], [2.441, 1.602, 24.271], [4.971, 9.028, 16.89], [6.532, 6.86, 23.844], [5.481, 3.268, 17.818], [2.85, -0.278, 18.618], [7.312, 6.718, 20.22], [9.7, 1.581, 18.756], [2.928, 6.844, 18.69], [3.871, 1.605, 22.74], [7.682, 1.611, 24.282], [8.004, -0.138, 22.465], [7.453, 3.414, 20.304], [7.679, 8.611, 24.277], [3.87, 5.107, 22.739], [7.075, -0.008, 20.342], [2.751, 6.855, 22.452], [9.122, 8.611, 22.758], [2.406, 8.397, 15.944], [3.374, 1.541, 20.659], [4.922, 0.945, 16.861], [5.278, -0.142, 22.258], [10.499, 1.602, 24.228], [10.53, -0.152, 22.272], [1.893, 6.806, 20.386], [3.666, 1.809, 15.193], [9.486, 4.412, 13.218], [6.909, -0.133, 16.32], [10.722, 1.928, 15.605], [7.864, 2.58, 14.172], [8.716, 7.707, 16.163], [5.61, -0.321, 16.668], [10.617, 4.314, 16.954], [4.693, 6.766, 9.927], [8.836, 9.86, 16.887], [9.324, 8.581, 13.812], [8.68, 1.589, 20.68], [5.568, 7.082, 19.175], [6.332, 0.673, 13.642], [5.892, 4.654, 15.683], [2.416, 1.909, 12.603], [9.369, 2.762, 14.379], [8.177, 2.984, 18.539], [10.602, -0.279, 15.364], [0.891, 1.653, 19.977], [4.235, 8.565, 13.931], [9.076, 1.366, 16.667], [1.524, 8.822, 13.544], [2.037, 1.756, 13.922], [6.068, 1.891, 20.084], [10.553, -0.23, 18.095], [5.14, 1.2, 14.088], [7.08, 1.998, 17.041], [8.065, 0.169, 18.64], [1.658, 9.954, 16.953], [5.485, 7.736, 10.458]]}, "run_times": ["melt and quench of 2 cells with the learned potential PET-MAD, 64 runs (174 atoms): 3,039 to 5,379 s each on 4 vCPUs (AMD EPYC).", "r²SCAN relaxation, 127 runs (174 atoms): 98 to 826 s each on 16 vCPUs (AMD EPYC, Intel Xeon).", "HSE06 single point, 4 runs (174 atoms): 584 to 919 s each on 16 vCPUs (AMD EPYC, Intel Xeon)."]}